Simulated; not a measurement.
{"formula": "YMg2GeN", "space_group": "P4/mmm", "property": "orbital make-up of the electronic states", "method": {"name": "r²SCAN, with Löwdin's projections of the states", "program": "our DFT code", "known_error": "In our tests on 61 crystals, our DFT code and VASP agreed within 0.05 eV on a centre and 1 point on a share nine times in ten, but another choice of orbitals often changes a share by 10 to 60% of itself, and typically moves a centre by 0.1 eV, or by 0.3 for an early metal's d and 0.7 for a metal's p."}, "notes": ["Our DFT code projects the states on free atoms' orbitals, made orthogonal by Löwdin's method, and our own script averages over energy, so counts and shares are approximate.", "A shell's centre is the mean energy of the middle 80% of its filled states, over all its element's atoms, and its marks are the means around their 10% and 90% points. Its count includes its share of the bonds, so a formally empty shell has one too.", "What a shell has below the lowest energy that is counted, as in the 2s bands of N, O and F, is left out, so its count can be short.", "Energies are from the Fermi level, and states are counted down to −12 eV, or −17 for Ge 4s. A shell may have gaps between its marks, so its centre is a mean and needn't be a level. Weight in a distant band can pull a mark far out, and the centre too.", "Densities of states are of both spins, and are converged to about 5%, except beside narrow peaks and in dips. Those at the Fermi level are averaged over about 0.1 eV, so beside a steep edge they take in its tail.", "The rest of the states lies in shells that aren't named, such as most elements' outer s, or in no orbital, as between the atoms. Most metals' empty p shells aren't projected on, so their neighbours' counts and shares take in part of that weight.", "The d shell of Y is wide enough to take in part of the neighbours' states, so its weight in the filled states and at the Fermi level can be too high."], "caution": "The crystal's structure or ground state is in some doubt; see the notes after the results.", "values": {"filled_shells": {"Y 4d": {"electrons_per_atom": 2.1, "centre_eV": -3.38, "lower_mark_eV": -7.4, "upper_mark_eV": -1.4}, "Ge 4s": {"electrons_per_atom": 1.5, "centre_eV": -8.79, "lower_mark_eV": -9.3, "upper_mark_eV": -6.2}, "Ge 4p": {"electrons_per_atom": 3.8, "centre_eV": -2.44, "lower_mark_eV": -4.7, "upper_mark_eV": -1.4}, "N 2p": {"electrons_per_atom": 4.7, "centre_eV": -4.25, "lower_mark_eV": -5.6, "upper_mark_eV": -2.2}}, "states_at_the_fermi_level_per_eV_per_atom": 0.033, "mean_states_per_eV_per_atom_in_ranges_from_the_fermi_level": {"−1.5 to 0 eV": 0.12, "−0.3 to 0 eV": 0.021, "0 to 0.3 eV": 0.065, "0 to 1.5 eV": 0.29}, "shares_at_the_fermi_level_percent": {"Ge 4p": 63, "Y 4d": 23, "N 2p": 3, "Ge 4s": 2, "the rest": 10}, "states_at_the_fermi_level_per_eV_per_atom_of_its_element": {"Y 4d": 0.038, "Ge 4s": 0.003, "Ge 4p": 0.11, "N 2p": 0.005}}, "structure": {"cell": {"a": 4.258, "c": 4.722}, "sites": [["Y", "1a", 0, 0, 0], ["Mg", "2e", 0, 0.5, 0.5], ["Ge", "1c", 0.5, 0.5, 0], ["N", "1b", 0, 0, 0.5]], "relaxed_in": "r²SCAN", "starting_structure": "a calculated one from the Alexandria database"}, "ground_state": {"method": "r²SCAN", "program": "our DFT code", "energy_above_hull_meV_per_atom": 76, "magnetic_order": "none"}, "notes_on_the_results": {"notes": ["Within 1.5 eV of the Fermi level the density of states, per eV and atom and averaged over about 0.1 eV, is highest (0.69) at the lower end of that range. Within 1.5 eV of the Fermi level it is lowest (0.020) at −0.10 eV.", "The remaining notes are on the crystal's structure and ground state.", "The ground state's bands, in r²SCAN, touch or overlap only slightly, and that functional can close a real gap."]}, "run_times": {"this_property": ["Our DFT code, r²SCAN single point with density of states (5 atoms, 8×8×8 k-mesh, 3,584-point k-mesh for the density of states): 21 s on 4 vCPUs (AMD EPYC)."]}}